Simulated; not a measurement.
{"formula": "ScRuSbO6", "space_group": "P4_2nm", "property": "Mössbauer parameters", "of": {"nucleus": "99Ru"}, "method": {"name": "r²SCAN", "program": "dft", "known_error": "In our tests its isomer shifts missed 11 measured ones by 0.06 mm/s on average, of a range of 1.9."}, "notes": ["The parameters are for atoms at rest. Velocities are for the γ ray of 89.4 keV. The coupling is eQVzz, for the excited level's tabulated quadrupole moment Q of +231 mb (Stone, IAEA, INDC(NDS)-0833, 2021).", "The hyperfine field rests on the calculated magnetic order, leaves out its orbital and dipolar parts, which can be as large, and isn't given as a value. In our tests on two oxides, with parallel spins, it was 0.9 and 2.9 times the measured one.", "The isomer shift is against Ru metal, from the density at the nucleus by a straight line that is fitted to the measured shifts of 11 sites. Four of those are complex ions, which we calculated in salts of our own choice. We haven't compared this nucleus's calculated couplings with measured ones.", "Spin–orbit coupling is left out, which can move the gradients at and beside Sb. In our tests it moved some heavy elements' by next to nothing, and Bi's in Bi₂Se₃ by over half.", "The gradients are those of the magnetic state, whose order, uneven filling of the orbitals or slight distortion can give a site a gradient or an asymmetry that the structure's symmetry forbids.", "The gradient at Ru depends on how its open d shell is filled, which spin–orbit coupling, left out here, can change. In our tests on four salts of Fe with nearly degenerate d orbitals, the splittings were mostly 1.6 to 3 times too large.", "The remaining notes are on the crystal's structure and ground state.", "The magnetic orders were compared without spin–orbit coupling, which is strong on Ru, and can change which is lowest.", "r²SCAN can choose the wrong magnetic order, or give one to a crystal that really has none."], "caution": "The crystal's structure or ground state is in some doubt; see the notes after the results.", "values": {"sites": {"Ru": {"isomer_shift_mm_per_s": -0.27, "quadrupole_coupling_mm_per_s": 1.38, "Vzz_1e21_V_per_m2": 17.8, "asymmetry": 0.19, "Vzz_axis": "at right angles to c (towards a neighbouring O)", "contact_hyperfine_field_T": null}}}, "structure": {"cell": {"a": 4.679, "c": 9.415}, "sites": [["Sc", "2a", 0, 0, 0], ["Ru", "2a", 0, 0, 0.3304], ["Sb", "2a", 0, 0, 0.664], ["O", "4c", 0.1866, 0.1866, 0.4956], ["O", "4c", 0.2004, 0.2004, 0.1661], ["O", "4c", 0.2017, 0.2017, 0.8235]], "relaxed_in": "r²SCAN", "starting_structure": "a calculated one from the Alexandria database"}, "ground_state": {"method": "r²SCAN", "program": "dft", "energy_above_hull_meV_per_atom": 39, "magnetic_order": "antiferromagnetic"}, "notes_on_the_results": {"notes": ["At Ru the calculation gives a contact hyperfine field of size 38.3 T.", "By Löwdin's projections, Ru's d orbitals hold 6.13 electrons, and dxy + dx²−y² − (dxz + dyz)/2 − dz² is +0.60, with z along the axis of Vzz. These counts move charge from anions to cations, so they compare only between sites with like neighbours, and to about 0.03 electron. A positive imbalance makes Vzz more positive, but uneven p orbitals, which aren't counted, often outweigh it.", "The remaining notes are on the crystal's structure and ground state.", "Without a U, the gap in r²SCAN of a compound with moments on an open d shell can be several times too narrow."]}, "run_times": {"this_property": ["r²SCAN single point with electric field gradients (36 atoms, 100 k-points, spin-polarised): 45 s on 16 vCPUs (AMD EPYC).", "r²SCAN single point (36 atoms, 100 k-points, spin-polarised): 64 s on 16 vCPUs (AMD EPYC).", "Together these used 29 vCPU-minutes."]}}